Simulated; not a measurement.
{"formula": "Sc4Se5S", "space_group": "C2/m", "property": "dielectric response", "method": {"name": "r²SCAN perturbation theory, at 0 K", "program": "dft", "known_error": "In our tests against measurements, in r²SCAN, electronic permittivities were typically 5% off (81 crystals)."}, "notes": ["HSE06, or a U, can also open a gap in a crystal that is really a metal, and an insulator's response then doesn't apply to it."], "caution": "Some of these results are doubtful; see the notes after them.", "values": {"static_permittivity": null, "electronic_permittivity": null, "ionic_permittivity": null, "refractive_index": null, "principal_refractive_indices": null, "birefringence": null, "reflectance_below_the_gap": null, "electronic_polarisability_Å3_per_formula_unit": null, "static_permittivity_tensor": null, "electronic_permittivity_tensor": null, "born_charges_e": null, "infrared_active_frequencies_cm-1": null, "permittivity_that_each_adds": null, "other_optical_frequencies_cm-1": null, "highest_polar_longitudinal_frequency_cm-1": null}, "structure": {"cell": {"a": 16.613, "b": 3.817, "c": 7.738, "beta": 104.06}, "sites": [["Sc", "4i", 0.1722, 0, 0.601], ["Sc", "4i", 0.4968, 0, 0.2436], ["Se", "2a", 0, 0, 0], ["Se", "4i", 0.3368, 0, 0.6539], ["Se", "4i", 0.3376, 0, 0.171], ["S", "2c", 0, 0, 0.5]], "relaxed_in": "r²SCAN", "starting_structure": "a calculated one from the Alexandria database"}, "ground_state": {"method": "r²SCAN", "program": "dft", "energy_above_hull_meV_per_atom": 91, "magnetic_order": "none"}, "notes_on_the_results": {"notes": ["No permittivity is given. In r²SCAN the crystal has no gap, so it screens a steady field completely.", "The crystal has no gap in r²SCAN, and a separate run found one of 0.41 eV in HSE06.", "The remaining notes are on the crystal's structure and ground state.", "The ground state's bands, in r²SCAN, touch or overlap only slightly, and that functional can close a real gap."]}}